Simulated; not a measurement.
{"formula": "CaMnO3", "space_group": "I4/mcm", "property": "band gap", "method": {"name": "HSE06, without phonons or spin–orbit coupling", "program": "dft", "known_error": "In our tests on 44 magnetic insulators of 3d metals, HSE06 missed the measured gap, mostly an edge of absorption, by 0.7 eV on average, and was usually too wide."}, "notes": ["Whether the gap is direct is judged in the zone of the magnetic cell, which is twice as large as the crystal's primitive cell and folds its bands.", "The remaining notes are on the crystal's structure and ground state.", "r²SCAN+U can choose the wrong magnetic order, or give one to a crystal that really has none."], "caution": "The crystal's structure or ground state is in some doubt; see the notes after the results.", "values": {"band_gap_eV": 2.09, "gap_type": "indirect", "least_direct_gap_eV": 2.14, "sizes_of_the_largest_moments_within_atomic_spheres_μB": {"Mn": 2.55}}, "measured": ["Measured on CaMnO3 (Pnma): band gap 1.55 eV (onset of optical conductivity).", "Measured on CaMnO3 (Pnma): optical gap 1.55 eV (at room temperature, from the onset of optical conductivity).", "Measured on CaMnO3 (orthorhombic perovskite, Pnma): ordered moment 2.75 μB (for Mn).", "Measured on CaMnO3 (perovskite, Pnma): ordered moment 2.6 μB (for Mn, neutron diffraction).", "Measured on CaMnO3 (perovskite, Pnma): ordered moment 2.7 μB (for Mn, 97% of Mn as Mn4+)."], "structure": {"cell": {"a": 5.216, "c": 7.57}, "sites": [["Ca", "4b", 0, 0.5, 0.25], ["Mn", "4c", 0, 0, 0], ["O", "4a", 0, 0, 0.25], ["O", "8h", 0.1959, 0.6959, 0]], "relaxed_in": "r²SCAN+U (U = 1.7 eV on Mn)", "starting_structure": "a calculated one from the Open Quantum Materials Database"}, "ground_state": {"method": "r²SCAN+U", "program": "dft", "energy_above_hull_meV_per_atom": 27, "band_gap_eV": 1.1, "magnetic_order": "antiferromagnetic"}, "notes_on_the_results": {"notes": ["The remaining notes are on the crystal's structure and ground state.", "Another structure of this formula, one from the Materials Project in space group Pnma, lies 15 meV per atom below the crystal."]}, "run_times": {"this_property": ["HSE06 single point (20 atoms, 32 k-points, spin-polarised): 20 s on 16 vCPUs (AMD EPYC)."]}}